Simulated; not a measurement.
{"formula": "MgWO4", "space_group": "P2/c", "property": "the gap in a hybrid made for molecules, with unscreened exchange at long range", "method": {"name": "a long-range corrected hybrid, starting from the crystal as relaxed in r²SCAN", "program": "dft", "settings": {"hybrid": "LC-wPBE"}, "run_in": "LC-ωPBE", "as_run": ["The DFT code calculated the crystal as relaxed in r²SCAN, with no atom moved, in LC-ωPBE, which has no exact exchange at short range and 100% at long range, on PBE."], "in_general": "CAM-B3LYP (Yanai et al., 2004) and LC-ωPBE (Vydrov and Scuseria, 2006) lack a crystal's screening. Spin–orbit coupling and zero-point motion are left out. Allowing for those, in our tests CAM-B3LYP's gaps were 1 to 3 eV too wide in semiconductors and main-group oxides, and LC-ωPBE's 4 to 5, reaching 5 and 7 with partly filled d shells. CAM-B3LYP was within about 1 eV in alkali halides and alkaline-earth fluorides. The DFT code gives the levels and the moments. Our own scripts find the band edges, taking levels between the k-mesh's points from a like hybrid of shorter range."}, "notes": ["The DFT code calculated the crystal as relaxed in r²SCAN, with no atom moved, in LC-ωPBE, which has no exact exchange at short range and 100% at long range, on PBE."], "structure": {"cell": {"a": 4.685, "b": 5.687, "c": 4.923, "beta": 90.5}, "sites": [["Mg", "2e", 0, 0.1712, 0.25], ["W", "2f", 0.5, 0.6827, 0.25], ["O", "4g", 0.243, 0.1229, 0.5995], ["O", "4g", 0.284, 0.3925, 0.0634]], "relaxed_in": "r²SCAN", "starting_structure": "a measured one from the Crystallography Open Database"}, "values": {"band_gap_by_LC-ωPBE_in_eV": 10.45}, "notes_on_the_results": {"notes": ["Band gap (LC-ωPBE): 10.45 eV, indirect, from Γ to the zone-boundary point k = (0, 0.5, 0). The least direct gap is 10.47 eV, at the zone-boundary point k = (0, 0.5, 0). r²SCAN's own gap is 3.80 eV, from the zone-boundary point k = (0.5, 0, 0) to the zone-boundary point k = (0, 0.5, 0), and its least direct gap is 3.88 eV. Here k is in the reciprocal axes of the conventional cell."]}, "run_times": {"this_calculation": ["LC-ωPBE single point (12 atoms, 48 k-points): 21 s on 16 vCPUs (Intel Xeon).", "The DFT code, double-range-separated hybrid single point with band energies (12 atoms, 48 k-points, bands at 7 k-points): 37 s on 16 vCPUs (AMD EPYC).", "Together these used 15 vCPU-minutes."]}}